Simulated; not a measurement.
{"formula": "BaAg", "space_group": "Pnma", "property": "phonon-limited electrical resistivity", "method": {"name": "Harmonic phonons and their coupling to the electrons by linear response in r²SCAN, without spin–orbit coupling, and then the Boltzmann equation, whose result our own script scales to the converged plasma energy", "program": "dft", "known_error": "In our tests it gave 0.35 to 1.6 times the measured resistivities of 37 compounds, and typically 0.85 times."}, "notes": ["The mesh of phonons stands for a supercell 13 Å wide. The electrons' smearing of 0.4 eV, with which the phonons were calculated, can hide a weak charge-density wave. For the sums over the Fermi surface, the phonons and their coupling were interpolated onto a much denser mesh.", "The resistivity that is given without an axis is the inverse of the conductivity's mean over directions, the mean free path is a mean too, and the plasma energy a root mean square.", "The mean free path isn't scaled to the converged plasma energy, and its convergence with the mesh for the Fermi surface wasn't checked. With an eighth of the points on the mesh for the Fermi surface, the resistivity comes out within 1%, and the wire's differs by under 1%. The full mesh's density of states is within 3% of the converged one. The phonons' own mesh wasn't refined. At q = (0.5, 0, 0), q = (0.5, 0, 0.5), q = (0.5, 0.5, 0) and q = (0.5, 0.5, 0.5) in the reciprocal axes of the cell that is given, where a distortion would double the primitive cell, the phonons are merely interpolated, so an instability there could be missed.", "In our tests on 20 superconductors, λ in r²SCAN was typically 1.5 times the value inferred from experiment."], "values": {"resistivity_300K_microohm_cm": 51, "resistivity_by_axis_300K_microohm_cm": {"a": 60, "b": 41, "c": 56}, "resistivity_rise_300K_percent_per_K": 0.34, "resistivity_77K_microohm_cm": 12, "resistivity_of_8nm_wire_along_best_of_three_axes_300K_microohm_cm": 65, "current_weighted_mean_free_path_300K_nm": 6.0, "drude_lifetime_300K_fs": 14, "electronic_thermal_conductivity_by_wiedemann_franz_300K_W_per_m_K": 14, "plasma_energy_eV": 2.6, "plasma_energy_by_axis_eV": {"a": 2.4, "b": 2.9, "c": 2.5}, "root_mean_square_fermi_speed_1e6_m_per_s": 0.37, "states_of_both_spins_at_fermi_level_per_eV_per_atom": 0.67, "electron_phonon_coupling_lambda": 0.3, "transport_electron_phonon_coupling": 0.29, "phonon_energy_below_which_half_of_the_transport_coupling_lies_meV": 7.0, "phonon_energy_below_which_half_of_the_resistivity_at_77K_lies_meV": 6.8}, "structure": {"cell": {"a": 8.749, "b": 4.976, "c": 6.641}, "sites": [["Ba", "4c", 0.1813, 0.25, 0.1308], ["Ag", "4c", 0.033, 0.25, 0.6129]], "relaxed_in": "r²SCAN", "starting_structure": "a measured one from the Crystallography Open Database"}, "ground_state": {"method": "r²SCAN", "program": "dft", "energy_above_hull_meV_per_atom": 0, "magnetic_order": "none"}, "notes_on_the_results": {"notes": ["In μΩ cm, the resistivity is 1207 times the transport coupling, λ_tr, over the square of the plasma energy in eV, times 0.99 for how fully 300 K excites the phonons, and times 0.97 for the rest: the current favours the states that scatter least, and the bands change within kT of the Fermi level. The rise with temperature and the value at 77 K are by Ziman's formula, which at 77 K lay 10 to 80% above the full Boltzmann equation in our tests.", "The wire is a square one along b, the best of three directions at right angles, whose walls scatter every electron diffusely. Wires in other directions may differ: in our two tests on cubic metals, they gave up to 7% more in NiAl, and about twice as much in ReO₃."]}, "run_times": {"this_property": ["r²SCAN single point (8 atoms, 36 k-points): 12 s on 4 vCPUs (Intel Xeon).", "r²SCAN relaxation, 2 runs (8 atoms, 4 steps): 12 s (280 k-points) and 13 s (120 k-points) on 16 vCPUs (Intel Xeon).", "r²SCAN DFPT electron–phonon coupling with its ground state, Boltzmann resistivity and Eliashberg equations (8 atoms, 216 k-points, 8-point q-mesh, 1,728-point fine k- and q-mesh): 18 min on 60 vCPUs (Intel Xeon).", "Together these used 18 vCPU-hours."]}}